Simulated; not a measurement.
{"formula": "Sn4Bi", "space_group": "R-3m", "property": "relaxed structure and formation energy", "method": {"name": "r²SCAN+rVV10", "program": "dft"}, "notes": ["A learned potential took the relaxation's first steps, and DFT finished it. No distortion of lower symmetry was looked for, except any that an order of spins or orbitals brings, so the crystal may be unstable against one.", "The values with spin–orbit coupling rest on a further run, with no atom moved. All the others leave it out.", "The hull is built from a list of measured and predicted phases of these elements, in the same method. Most of those were relaxed by a learned potential and then loosely by DFT, which in a few left the potential's cell as it was.", "Without spin–orbit coupling, which lowers free atoms of Tl, Pb, Bi and Po, the cohesive energy is too high.", "The states at the Fermi level are averaged over about 0.1 eV.", "A label such as Sn1 counts that element's sites, in the structure's order.", "The formation energy is relative to grey Sn and rhombohedral Bi.", "Our list of phases has no other structure of this formula, so none was compared."], "structure": {"cell": {"a": 3.462, "c": 40.177}, "sites": [["Sn", "6c", 0, 0, 0.1992], ["Sn", "6c", 0, 0, 0.4029], ["Bi", "3a", 0, 0, 0]], "relaxed_in": "r²SCAN+rVV10", "before_relaxation": {"source": "a guess, made by putting other elements into another crystal's structure, and relaxing or resizing it with learned potentials", "space_group": "R-3m", "cell": {"a": 3.439, "c": 41.292}, "sites": [["Sn", "6c", 0, 0, 0.1992], ["Sn", "6c", 0, 0, 0.4025], ["Bi", "3a", 0, 0, 0]]}}, "values": {"formation_energy_eV_per_atom": 0.208, "energy_above_hull_meV_per_atom": 208, "cohesive_energy_eV_per_atom": 3.07, "band_gap_eV": 0.0, "states_at_fermi_level_per_eV_per_atom": 0.54, "unenhanced_sommerfeld_coefficient_mJ_per_K2_per_mol_of_atoms": 1.28, "density_g_per_cm3": 8.17, "volume_Å3_per_atom": 27.8, "magnetic_order": "none", "formation_energy_with_spin_orbit_eV_per_atom": 0.213, "band_gap_with_spin_orbit_eV": 0.0, "states_at_fermi_level_with_spin_orbit_per_eV_per_atom": 0.55, "dimensions_of_bonding": 3, "is_polar": false, "nearest_neighbours_Å": {"Sn–Sn": 3.28, "Sn–Bi": 3.43}, "neighbours": {"Sn1": "12 Sn (3 at 3.28, 3 at 3.29 and 6 at 3.46 Å) [cuboctahedron]", "Sn2": "9 Sn (3 at 3.28 and 6 at 3.46 Å) and 3 Bi at 3.43 Å [cuboctahedron]", "Bi": "6 Sn at 3.43 Å and 6 Bi at 3.46 Å [cuboctahedron]"}, "lowest_mixture_of_other_formulas": [{"formula": "Sn", "share_of_atoms": 0.8}, {"formula": "Bi", "share_of_atoms": 0.2}], "energy_above_that_mixture_meV_per_atom": 208}, "notes_on_the_results": {"notes": ["The relaxed crystal is itself among the listed phases, one built by analogy with a form of Pb₄Bi.", "No moments survive from a start with parallel spins."], "on_the_method": {"known_error": "On compounds with a large volume per atom in our tests, it missed measured formation enthalpies by 0.06 eV per atom and volumes by 1.7% on average. Its competing phases and elements may have used any of our builds. Put on one zero, their energies agreed within 0.13 meV per atom in nine of ten, but about one magnetic run in fifty ended in another state."}}, "run_times": {"relaxation_and_ground_state": ["The learned potential PET-MAD, first guess at the structure, which DFT may not use (5 atoms): 13 s on 4 vCPUs (Intel Xeon).", "r²SCAN+rVV10 single point, 3 runs (5 atoms): from 5 s (256 k-points, light settings) to 8 s (256 k-points, spin-polarised, light settings) on 4 vCPUs (AMD EPYC), summing to 20 s.", "r²SCAN+rVV10 relaxation (5 atoms, 289 k-points, 9 steps): 18 s on 4 vCPUs (AMD EPYC).", "r²SCAN+rVV10 relaxation (5 atoms, 675 k-points, 4 steps): 9 s on 16 vCPUs (AMD EPYC).", "r²SCAN+rVV10 single point with band energies (5 atoms, 361 k-points, bands at 165 k-points): 8 s on 4 vCPUs (AMD EPYC).", "r²SCAN+rVV10 single point with density of states (5 atoms, 169 k-points, 1,352-point k-mesh for the density of states): 8 s on 4 vCPUs (AMD EPYC).", "r²SCAN+rVV10+SOC single point with density of states (5 atoms, 169 k-points, 1,352-point k-mesh for the density of states): 13 s on 16 vCPUs (AMD EPYC).", "Together these used 10 vCPU-minutes."]}}